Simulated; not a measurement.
{"formula": "Mg2VCo5B2", "space_group": "P4/mbm", "property": "plasma frequency and Fermi velocity", "method": {"name": "r²SCAN", "program": "The DFT code and BoltzTraP2 26.3.1", "known_error": "In our tests on 28 metals, its plasma frequencies missed the measured ones by 13% in the median and were mostly too high, most of all in the magnets Fe and FeSn, at 1.7 and 2.6 times the measured."}, "notes": ["BoltzTraP2 interpolated the bands from 1943 irreducible k-points. The sums over the Fermi surface are at 300 K, without spin–orbit coupling. The plasma frequency is Drude's, unscreened. All electrons are taken to have one mean free path λ, which isn't calculated. Correlations that make electrons heavier are left out.", "These are the figures of the magnetic order that is given, and can change much with that order.", "The remaining notes are on the crystal's structure and ground state.", "r²SCAN puts the magnetic metals Cr, Fe and Co too low in energy beside many of their compounds, so one that has been made can seem unstable, most of all where that element is among its competing phases."], "caution": "The crystal's structure or ground state is in some doubt; see the notes after the results.", "structure": {"cell": {"a": 8.664, "c": 2.802}, "sites": [["Mg", "4g", 0.1765, 0.6765, 0], ["V", "2a", 0, 0, 0], ["Co", "2c", 0, 0.5, 0.5], ["Co", "8j", 0.0683, 0.2164, 0.5], ["B", "4g", 0.3795, 0.8795, 0]], "relaxed_in": "r²SCAN", "starting_structure": "a calculated one from the Alexandria database"}, "values": {"plasma_frequency_eV": 2.16, "rms_fermi_velocity_1e5_m_per_s": 2.73, "resistivity_times_mean_free_path_1e-16_ohm_m2": 30.9, "lowest_plasma_frequency_eV": 1.47, "highest_plasma_frequency_eV": 3.12, "resistivity_times_mean_free_path_along_best_axis_1e-16_ohm_m2": 15.4, "resistivity_times_mean_free_path_along_worst_axis_1e-16_ohm_m2": 62.1, "spin_polarisation_of_current_percent": 25}, "ground_state": {"method": "r²SCAN", "program": "dft", "energy_above_hull_meV_per_atom": 107, "magnetic_order": "ferrimagnetic", "kind_of_order_is_decided_in_this_method": false}, "notes_on_the_results": {"notes": ["The plasma frequency is 1.47 eV in the ab plane and 3.12 along c, with a root mean square of 2.16.", "The resistivity times λ is 62.1 × 10⁻¹⁶ Ω m² in the ab plane and 15.4 along c, with a harmonic mean of 30.9.", "The mean plasma frequency is 1.71 eV for the majority spin and 1.33 eV for the minority spin, which add in squares. In these sums the two spins have 0.13 and 0.12 states per eV and atom, with root-mean-square velocities of 2.98 and 2.42 × 10⁵ m/s. With one relaxation time, the current's spin polarisation is 25%, in favour of the majority spin.", "The remaining notes are on the crystal's structure and ground state.", "DFT often gives a metal weak moments that the real one lacks, so this one's may not be real."]}, "run_times": {"this_property": ["r²SCAN single point with band energies, 13 runs (20 atoms, 384 k-points, spin-polarised): from 77 s (bands at 272 k-points) to 4.6 min (bands at 320 k-points) on 16 vCPUs, summing to 31 min.", "BoltzTraP2, band interpolation and Boltzmann transport, 4 runs (20 atoms, 24 bands): from 6 s (108 irreducible k-points) to 20 s (1,943 irreducible k-points) on 4 vCPUs, summing to 41 s.", "Together these used 8.4 vCPU-hours."]}}